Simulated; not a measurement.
{"title": "The residual resistivity of CoSi2 (fluorite) with Cu on sites of Co, 2.9 for each 100 of all its sites, which is 9% of its Co sites", "composition, at.%": {"Co": 30.4, "Si": 66.7, "Cu": 2.9}, "the perfect crystal": "CoSi2 (fluorite), Fm-3m (225)", "series": ["The residual resistivity of CoSi2 (fluorite) with Cu on sites of Co", "The residual resistivity of CoSi2 (fluorite) with defects, about 3 for each 100 of all the crystal's sites", "The residual resistivity of silicides with Cu on sites of the other element, about 3 for each 100 of all the crystal's sites"], "method": "The Kubo–Greenwood formula, summed by our own script on the levels and velocities of plane-wave PAW DFT in VASP 6.6.1, in r²SCAN, PBEsol and LDA, all on structures that PBEsol relaxed at 400 eV on 2×2×2 k-points. Each method has one self-consistent run on each cell, on 8 other inequivalent k-points, at 400 eV, with a Gaussian smearing of 0.1 eV and the PBE PAW datasets Si, Co and Cu. These cells have no spin, since PBEsol, begun with parallel moments, had kept none over 0.15 μB by the end of its relaxation, though its iterations can lose weak ones. A periodic cell conducts perfectly by itself, so each one's conductivity, as a mean over directions, was summed with an added scattering rate η of 0.1 to 0.5 eV (a Lorentzian's half width), and fitted to 1/(ρ + aη) + cη. The result is the cells' mean ρ, and the extrapolation is our own. The atoms are at rest, so it leaves out phonons, as well as grain boundaries, surfaces, spin–orbit coupling and localisation beyond the cell.", "structures found by": "Three supercells of different shapes each had 69 Co and 138 Si sites. In each, 6 random Co atoms were replaced by Cu. Each cell was shaken and relaxed on the learned potential PET-MAD, and PBEsol then relaxed its atoms and its cell. The disorder is frozen in, and wasn't annealed. We didn't calculate whether the crystal would hold so much, or would hold it in this form, so a real film may instead have other defects, clusters or a second phase.", "our tests": "We compared about 680 of our results with about 3 defects for each 100 sites, in PBEsol, with the dilute limit by another method and program, which they needn't match exactly. In hosts with ample carriers, about 530 defects with no spin gave a median of 0.99 times that limit, with four fifths between 0.78 and 1.22 times, and all between 0.3 and 2.5. Another 70 weak scatterers, whose limit is under 5 µΩ·cm, gave 0.8 to 2.3 times, and 34 that were run with spin 0.2 to 1.9. In semimetals and other hosts with few carriers, 46 gave 0.1 to 3.3 times. That leaves out the cases that we call unresolved and ten whose guests lay in another place, and no larger amount was compared. The functionals share these errors, so their spread is no bound on them.", "lab check": "This method narrowly passed its lab check on crystals. r²SCAN (or PBEsol, for three with moments) was off by a factor of 1.32 on average, where our limit for passing is 1.35, against the measured residual resistivities of 21 crystals with 2 to 26% of vacancies or solutes. It gave 0.6 to 1.3 times the measured value, but 3.5 times for one nitride whose perfect crystal is unstable. It put in the right order all ten pairs that differ only in amount, and whose measured values differ by over 20%. None had interstitials or exchanged atoms, and none was of NiAl, TiN, Ru, Mo, Rh or Ir.", "doubts": ["Some of these results are doubtful; see the notes after them."], "results": {"r²SCAN": {"the residual resistivity, in µΩ·cm": 4.8, "the same from each cell alone, µΩ·cm": [4.7, 4.4, 5.5], "the same from η of 0.2 to 0.6 eV, µΩ·cm": 6.7, "the same for the perfect crystal, which should give zero, µΩ·cm": 0.3, "states at the Fermi level, per eV and atom": 0.27, "the perfect crystal's states there": 0.31}, "PBEsol": {"the residual resistivity, in µΩ·cm": 4.9, "the same from each cell alone, µΩ·cm": [4.8, 4.8, 5.1], "the same from η of 0.2 to 0.6 eV, µΩ·cm": 6.8, "the same for the perfect crystal, which should give zero, µΩ·cm": 0.4, "states at the Fermi level, per eV and atom": 0.28, "the perfect crystal's states there": 0.34}, "LDA": {"the residual resistivity, in µΩ·cm": 4.8, "the same from each cell alone, µΩ·cm": [4.7, 4.7, 5.1], "the same from η of 0.2 to 0.6 eV, µΩ·cm": 6.7, "the same for the perfect crystal, which should give zero, µΩ·cm": 0.4, "states at the Fermi level, per eV and atom": 0.28, "the perfect crystal's states there": 0.34}}, "the methods' range, as % of their mean": 2, "the resistivity over the number of defects for each 100 of all the sites, µΩ·cm": {"r²SCAN": 1.7, "PBEsol": 1.7, "LDA": 1.7}, "each element's rough share of the states at the Fermi level within the atoms' spheres, in r²SCAN, %": {"Co": 74, "Si": 23, "Cu": 3}, "the relaxed cells, in PBEsol": {"density, g/cm³": 5.08, "the perfect crystal's density, g/cm³": 5.09, "swelling over the perfect crystal with as many sites, % by volume (unsure by 0.5 points or more)": 0.6, "the largest principal strain of any cell against the perfect crystal, at equal volumes, % (unsure by up to 2 points)": 0.2, "rms move of the atoms from their sites, Å": 0.04, "shortest and typical distance from an atom of the first element to the nearest of the second, Å": {"Cu–Cu": [3.78, 3.79], "Cu–Co": [3.74, 3.75], "Cu–Si": [2.34, 2.35], "Co–Co": [3.74, 3.75], "Co–Si": [2.25, 2.28], "Si–Si": [2.59, 2.63]}}, "the first cell": {"vectors, Å": [[5.328, -8.008, 8.016], [-10.631, -7.993, -2.674], [7.952, -7.984, -10.637]], "atoms, Å": [["Si", 1.34, -14.6, -9.26], ["Si", 3.97, -11.96, -6.63], ["Si", 3.97, -11.97, -9.29], ["Si", 6.61, -9.31, -6.64], ["Si", 6.61, -9.32, -9.3], ["Si", -1.4, -14.6, -9.26], ["Si", 1.3, -17.31, -6.62], ["Si", 3.93, -14.6, -3.92], ["Si", 3.93, -14.61, -6.65], ["Si", 6.62, -11.97, -3.96], ["Si", 6.63, -11.97, -6.63], ["Si", -1.35, -17.31, -6.63], ["Si", -1.39, -17.36, -9.26], ["Si", 1.3, -14.63, -6.62], ["Si", 3.94, -17.37, -3.92], ["Si", 6.63, -14.65, -1.28], ["Si", 6.67, -14.61, -3.92], ["Si", 9.29, -11.98, -1.29], ["Si", 9.28, -11.99, -3.96], ["Si", 1.3, -17.31, -3.96], ["Si", 6.65, -17.33, -1.28], ["Si", 3.96, -6.65, -6.65], ["Si", 9.29, -14.66, -1.29], ["Si", 1.32, -19.98, -1.3], ["Si", 1.32, -19.99, -3.95], ["Si", 3.98, -17.32, -1.29], ["Si", -1.34, -11.97, -9.31], ["Si", 1.31, -9.31, -6.64], ["Si", -1.34, -14.65, -6.63], ["Si", 1.32, -11.98, -3.98], ["Si", 1.32, -11.99, -6.64], ["Si", 3.97, -9.31, -3.98], ["Si", 3.97, -9.32, -6.64], ["Si", -4.0, -14.64, -6.65], ["Si", -4.02, -14.66, -9.31], ["Si", -1.34, -11.98, -6.65], ["Si", 1.31, -14.66, -3.97], ["Si", 3.98, -11.98, -1.31], ["Si", 3.98, -11.98, -3.97], ["Si", 6.63, -9.32, -1.31], ["Si", 6.64, -9.33, -3.97], ["Si", -1.35, -14.64, -3.98], ["Si", 1.34, -17.34, -1.31], ["Si", 3.99, -14.65, 1.34], ["Si", 3.99, -14.67, -1.3], ["Si", 6.64, -11.99, 1.35], ["Si", 6.64, -12.0, -1.3], ["Si", -1.33, -17.32, -1.33], ["Si", -1.33, -17.33, -3.98], ["Si", 1.32, -14.65, -1.32], ["Si", 6.66, -14.67, 1.37], ["Si", -6.65, -12.0, -6.67], ["Si", 9.31, -12.01, 1.36], ["Si", -3.99, -9.32, -6.67], ["Si", -3.99, -12.0, -6.66], ["Si", -1.33, -9.34, -4.01], ["Si", -1.32, -9.33, -6.66], ["Si", 1.34, -6.66, -3.99], ["Si", -1.33, -12.01, -3.99], ["Si", 1.34, -9.33, -1.32], ["Si", 1.33, -9.34, -3.99], ["Si", 3.99, -6.67, -1.32], ["Si", 3.99, -6.67, -3.99], ["Si", -3.99, -11.99, -4.0], ["Si", -1.32, -14.67, -1.33], ["Si", 1.34, -12.0, 1.33], ["Si", 1.34, -12.0, -1.32], ["Si", 3.99, -9.33, 1.35], ["Si", 3.99, -9.34, -1.32], ["Si", -3.99, -14.66, -1.35], ["Si", -3.98, -14.67, -4.0], ["Si", -1.33, -12.01, -1.32], ["Si", 1.36, -14.67, 1.33], ["Si", 4.04, -11.96, 3.97], ["Si", 4.0, -12.0, 1.34], ["Si", 6.61, -9.39, 3.97], ["Si", 6.65, -9.34, 1.34], ["Si", -1.27, -14.63, 1.3], ["Si", 1.35, -4.02, -4.0], ["Si", -6.6, -9.37, -3.97], ["Si", -1.27, -17.39, 1.29], ["Si", -4.02, -6.7, -4.05], ["Si", -3.97, -9.35, -4.01], ["Si", -1.25, -6.66, -1.34], ["Si", -1.28, -6.71, -4.05], ["Si", 1.34, -4.01, -1.33], ["Si", -3.98, -12.02, -1.34], ["Si", -1.27, -9.37, 1.37], ["Si", -1.27, -9.4, -1.37], ["Si", 1.34, -6.67, 1.34], ["Si", 1.36, -6.68, -1.32], ["Si", -6.65, -12.01, -1.35], ["Si", -6.64, -12.01, -4.0], ["Si", -4.01, -9.39, -1.37], ["Si", -1.3, -12.0, 1.34], ["Si", 1.35, -9.32, 4.01], ["Si", 1.35, -9.34, 1.35], ["Si", 3.94, -6.7, 3.96], ["Si", 4.0, -6.68, 1.33], ["Si", -3.94, -11.95, 1.3], ["Si", -1.28, -14.64, 4.04], ["Si", -4.03, -3.94, -1.3], ["Si", 1.3, -11.96, 3.97], ["Si", 3.98, -9.34, 6.68], ["Si", 3.99, -9.34, 4.01], ["Si", -3.98, -14.67, 4.06], ["Si", -3.98, -14.67, 1.27], ["Si", -1.32, -11.99, 4.01], ["Si", 1.29, -1.39, -1.3], ["Si", -6.64, -6.62, -1.36], ["Si", -6.62, -9.37, -1.36], ["Si", 3.94, -14.6, -9.26], ["Si", -4.04, -6.66, -1.34], ["Si", 6.62, -11.97, -9.29], ["Si", -1.29, -3.95, -1.29], ["Si", -9.35, -9.37, -1.37], ["Si", -4.01, -9.35, 1.36], ["Si", 6.66, -14.61, -6.65], ["Si", -1.28, -6.63, 1.38], ["Si", 9.26, -11.99, -6.63], ["Si", 1.33, -4.02, 1.34], ["Si", 1.33, -17.34, -9.25], ["Si", 4.01, -19.94, -6.59], ["Si", 6.67, -17.35, -3.91], ["Si", -1.28, -9.37, 3.99], ["Si", 9.28, -14.64, -3.96], ["Si", 1.34, -6.67, 4.01], ["Si", 1.26, -19.93, -6.58], ["Si", -6.69, -11.97, 1.29], ["Si", 3.93, -17.33, -6.65], ["Si", 6.63, -19.99, -3.96], ["Si", 3.96, -9.31, -9.31], ["Si", 9.3, -17.31, -3.95], ["Si", 11.93, -14.65, -1.28], ["Si", 11.9, -14.69, -3.91], ["Si", 3.97, -19.98, -3.95], ["Si", -1.4, -14.61, -11.99], ["Si", 1.31, -11.96, -9.31], ["Co", 2.64, -13.32, -10.65], ["Co", 5.29, -10.66, -10.64], ["Co", -0.01, -18.66, -7.97], ["Co", 2.64, -15.98, -7.97], ["Co", 5.3, -13.33, -7.96], ["Co", 7.96, -10.64, -7.97], ["Co", 2.65, -18.65, -5.3], ["Co", 7.95, -13.32, -5.29], ["Co", 5.31, -18.65, -2.63], ["Co", 7.96, -15.98, -2.63], ["Co", 10.62, -13.32, -2.62], ["Co", -2.68, -13.32, -10.64], ["Co", -2.67, -15.98, -7.98], ["Co", -0.02, -13.31, -7.98], ["Co", 2.64, -10.65, -7.97], ["Co", 5.29, -7.98, -7.98], ["Co", -0.01, -15.98, -5.31], ["Co", 2.65, -13.32, -5.3], ["Co", 5.3, -10.65, -5.3], ["Co", -0.01, -18.66, -2.64], ["Co", 2.66, -15.99, -2.64], ["Co", 5.31, -13.32, -2.64], ["Co", 7.96, -10.66, -2.63], ["Co", 5.32, -15.99, 0.03], ["Co", 7.97, -13.33, 0.04], ["Co", -5.33, -13.32, -7.99], ["Co", -2.67, -10.65, -7.98], ["Co", -2.67, -13.32, -5.32], ["Co", 0.0, -10.66, -5.32], ["Co", 2.65, -7.99, -5.31], ["Co", -2.66, -15.99, -2.65], ["Co", 0.0, -13.33, -2.65], ["Co", 2.66, -10.65, -2.65], ["Co", 5.31, -8.0, -2.65], ["Co", 0.0, -16.0, 0.01], ["Co", 2.66, -13.33, 0.01], ["Co", 5.32, -10.66, 0.02], ["Co", 5.32, -13.33, 2.69], ["Co", 7.98, -10.67, 2.69], ["Co", -5.33, -10.65, -5.34], ["Co", -2.66, -7.99, -5.32], ["Co", -5.31, -13.33, -2.67], ["Co", -2.65, -10.67, -2.66], ["Co", -0.01, -7.99, -2.66], ["Co", 2.66, -5.33, -2.66], ["Co", -2.66, -13.34, 0.03], ["Co", 0.01, -10.66, 0.01], ["Co", 2.66, -8.01, 0.02], ["Co", 0.01, -13.34, 2.68], ["Co", 2.67, -10.68, 2.69], ["Co", 5.33, -8.0, 2.69], ["Co", 5.33, -10.68, 5.35], ["Co", -7.97, -10.65, -2.67], ["Co", -5.31, -8.0, -2.66], ["Co", -5.32, -10.66, 0.01], ["Co", -0.01, -5.34, 0.0], ["Co", -2.66, -10.65, 2.67], ["Co", 0.0, -8.0, 2.68], ["Co", 2.66, -5.33, 2.67], ["Co", -2.66, -13.35, 5.33], ["Co", 0.01, -10.66, 5.35], ["Co", 2.67, -7.99, 5.35], ["Co", -5.29, -16.0, 5.34], ["Cu", -0.03, -15.98, -10.62], ["Cu", 5.3, -15.98, -5.28], ["Cu", -2.64, -16.01, 2.67], ["Cu", -2.66, -5.32, -2.67], ["Cu", -2.64, -8.0, -0.01], ["Cu", -5.32, -13.32, 2.67]]}, "notes_on_the_results": {"doubts": ["In r²SCAN, PBEsol and LDA a higher range of η moves the value by over 20%."]}, "run_times": ["relaxations with the learned potential PET-MAD, and not DFT, 4 runs (207 atoms): 23 to 48 s each on 4 vCPUs (AMD EPYC, Intel Xeon).", "PBEsol test for moments, in VASP, 4 runs (207 atoms): 1,788 to 2,104 s each on 32 vCPUs (AMD EPYC, Intel Xeon).", "PBEsol relaxation, in VASP, 4 runs (207 atoms): 724 to 1,623 s each on 32 vCPUs (AMD EPYC).", "r²SCAN single point with optical matrix elements, in VASP, 6 runs (207 atoms): 1,661 to 4,608 s each on 32 vCPUs (AMD EPYC, Intel Xeon).", "PBEsol single point with optical matrix elements, in VASP, 6 runs (207 atoms): 1,045 to 2,699 s each on 32 vCPUs (AMD EPYC, Intel Xeon).", "LDA single point with optical matrix elements, in VASP, 6 runs (207 atoms): 1,082 to 2,106 s each on 32 vCPUs (AMD EPYC, Intel Xeon)."]}